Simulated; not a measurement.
{"formula": "Bi2MnTe4", "space_group": "R-3m", "property": "the elastic constants, and the bulk, shear and Young's moduli", "method": {"name": "small strains, starting from the crystal as relaxed in vdW-DF-cx", "program": "VASP 6.6.1", "run_in": "vdW-DF-cx", "as_run": ["VASP strained the relaxed crystal, in vdW-DF-cx."], "in_general": "The cell is strained slightly along each independent direction, its atoms are relaxed, and the elastic constants are read from the stresses, in the ground state's own method and magnetic order. The moduli are Hill's means for a dense polycrystal at 0 K. They say how a perfect crystal gives at first, and nothing of when it yields or breaks. Our DFT code, VASP or ABINIT gives the forces and stresses, and our own scripts fit the constants to them. Outside our DFT code they also relax the atoms, and they correct VASP's stress for its cutoff."}, "notes": ["VASP strained the relaxed crystal, in vdW-DF-cx."], "structure": {"cell": {"a": 4.288, "c": 40.619}, "sites": [["Bi", "6c", 0, 0, 0.4227], ["Mn", "3a", 0, 0, 0], ["Te", "6c", 0, 0, 0.133], ["Te", "6c", 0, 0, 0.2966]], "relaxed_in": "vdW-DF-cx", "starting_structure": "a measured one from the Crystallography Open Database"}, "values": {"bulk_modulus_in_GPa": 37, "shear_modulus_in_GPa": 21, "Young's_modulus_in_GPa": 52}, "notes_on_the_results": {"notes": ["Elastic constants in GPa (atoms relaxed under strains of about 1%, x along a and y in the plane of a and b, averaged over magnetic domains): C₁₁ = 69.9, C₁₂ = 23.0, C₁₃ = 26.2, C₃₃ = 46.5, C₄₄ = 27.4, C₁₄ = 11.1.", "A polycrystal, by Hill's mean: bulk modulus 36.9 GPa, shear modulus 20.7 GPa, Young's modulus 52.3 GPa, Poisson's ratio 0.26."]}, "run_times": {"this_calculation": ["The learned potential PET-OMat, finite-difference Hessian to precondition DFT's relaxation, 9 runs (14 atoms): 8 to 13 s each on 4 vCPUs (AMD EPYC), summing to 85 s.", "VASP, vdW-DF-cx relaxation in a fixed cell for the elastic constants, 9 runs (14 atoms, 726 k-points, spin-polarised): from 84 min (2 steps) to 5.3 h (4 steps) on 16 vCPUs, summing to 26 h.", "VASP, vdW-DF-cx single point for the elastic constants (14 atoms, 726 k-points, spin-polarised): 63 min on 16 vCPUs (Intel Xeon).", "Together these used 437 vCPU-hours."]}}